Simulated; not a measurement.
{"formula": "BaMgZnAl2", "space_group": "Imm2", "property": "plasma frequency and Fermi velocity", "method": {"name": "r²SCAN", "program": "The DFT code and BoltzTraP2 26.3.1", "known_error": "In our tests on 28 metals, its plasma frequencies missed the measured ones by 13% in the median and were mostly too high, most of all in the magnets Fe and FeSn, at 1.7 and 2.6 times the measured."}, "notes": ["BoltzTraP2 interpolated the bands from 258 irreducible k-points. The sums over the Fermi surface are at 300 K, without spin–orbit coupling. The plasma frequency is Drude's, unscreened. All electrons are taken to have one mean free path λ, which isn't calculated. Correlations that make electrons heavier are left out."], "structure": {"cell": {"a": 4.529, "b": 4.631, "c": 11.695}, "sites": [["Ba", "2a", 0, 0, 0], ["Mg", "2b", 0, 0.5, 0.2472], ["Zn", "2a", 0, 0, 0.6135], ["Al", "2a", 0, 0, 0.384], ["Al", "2b", 0, 0.5, 0.747]], "relaxed_in": "r²SCAN", "starting_structure": "a calculated one from the Alexandria database"}, "values": {"plasma_frequency_eV": 4.47, "rms_fermi_velocity_1e5_m_per_s": 6.69, "resistivity_times_mean_free_path_1e-16_ohm_m2": 16.9, "lowest_plasma_frequency_eV": 4.41, "highest_plasma_frequency_eV": 4.51, "resistivity_times_mean_free_path_along_best_axis_1e-16_ohm_m2": 15.3, "resistivity_times_mean_free_path_along_worst_axis_1e-16_ohm_m2": 18.7}, "ground_state": {"method": "r²SCAN", "program": "dft", "energy_above_hull_meV_per_atom": 18, "magnetic_order": "none"}, "notes_on_the_results": {"notes": ["The plasma frequency is 4.51 eV along c, 4.47 along a and 4.41 along b, with a root mean square of 4.47. On their own k-mesh, these sums have 0.42 states per eV and atom at the Fermi level.", "The resistivity times λ is 15.3 × 10⁻¹⁶ Ω m² along a, 17.0 along b and 18.7 along c, with a harmonic mean of 16.9."]}, "run_times": {"this_property": ["r²SCAN single point with band energies, 2 runs (5 atoms, 432 k-points): 14 s (bands at 110 k-points) and 23 s (bands at 258 k-points) on 4 vCPUs (AMD EPYC).", "r²SCAN single point with band energies (5 atoms, 432 k-points, bands at 320 k-points): 7 s on 16 vCPUs (AMD EPYC).", "BoltzTraP2, band interpolation and Boltzmann transport, 2 runs (5 atoms, 3 bands): 5 s (110 irreducible k-points) and 5 s (258 irreducible k-points) on 4 vCPUs (AMD EPYC).", "Together these used 5.0 vCPU-minutes."]}}